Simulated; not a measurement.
{"formula": "MoBe12", "space_group": "I4/mmm", "property": "optical response and colour of a metal", "method": {"name": "r²SCAN", "program": "dft", "known_error": "In our tests on 21 metals, its reflectance near 633 nm missed the measured one by 4 percentage points in the median, but by 19 to 28 in copper, TiN and AuAl₂, and in an earlier test by 38 in VN."}, "notes": ["The spectrum is that of independent particles, without local fields or spin–orbit coupling. The free electrons' damping isn't calculated, but taken as 0.1 eV. The transitions between bands are smeared by 0.1 eV, and their lifetimes, which would smooth peaks and dips, are left out.", "A reflectance is a flat surface's at normal incidence, and the colour is that of its mirror reflection in daylight. They and ε are means over polarisations. The film is free-standing and has that mean ε, and the sunlight is AM1.5G. The sphere is far smaller than the wavelength, and a value for a range is a mean over photon energy. The dip is the lowest clear local minimum from 390 to 750 nm, and its place is only rough.", "The lowest plasmon is taken as the first energy at which ε₁ rises through zero with an ε₂ under 2, or under 5 if that zero is sharp. The strongest peak of energy loss can lie far higher. Over 8 eV ε₁ often grazes zero, so the plasmon can be many eV wide, and another zero could have counted. Its energy hasn't been tested against measurement."], "structure": {"cell": {"a": 7.21, "c": 4.195}, "sites": [["Mo", "2a", 0, 0, 0], ["Be", "8f", 0.25, 0.25, 0.25], ["Be", "8i", 0.3505, 0, 0], ["Be", "8j", 0.2893, 0.5, 0]], "relaxed_in": "r²SCAN", "starting_structure": "a calculated one from the Materials Project"}, "values": {"unscreened_plasma_energy_of_free_electrons_eV": 4.14, "least_unscreened_plasma_energy_over_polarisations_eV": 3.66, "polarisation_of_plasmon_and_onset": "along c", "lowest_plasmon_eV": 20.41, "interband_onset_eV": null, "reflectance_percent": {"450 nm": 43, "550 nm": 40, "633 nm": 53, "650 nm": 55}, "permittivity_at_633_nm": {"ε1": -3.8, "ε2": 14}, "dip_in_reflectance": {"wavelength_nm": 520, "reflectance_percent": 36}, "interband_ε2": {"0.5 eV": 54, "0.75 eV": 46, "1 eV": 39, "1.25 eV": 33, "1.5 eV": 28, "2 eV": 13, "3 eV": 15, "5 eV": 12}, "plasmonic_quality_−ε1/ε2_at_633_nm": 0.27, "colour_CIELAB": {"L*": 71, "a*": 12, "b*": 0, "C*": 12}, "sunlight_absorbed_by_an_opaque_piece_percent": 44, "daylight_through_a_10_nm_film_percent": 38, "width_of_hyperbolic_range_eV": 0.0, "absorption_of_a_small_sphere_in_water_um2_per_um3": {"400 to 700 nm": 15, "700 to 1350 nm": 5.1}, "mean_interband_ε2_from_800_to_2500_nm": 39}, "ground_state": {"method": "r²SCAN", "program": "dft", "energy_above_hull_meV_per_atom": 0, "magnetic_order": "none"}, "notes_on_the_results": {"notes": ["The free electrons' plasma energy is 4.14 eV (3.7 across c and 5.0 along c). The plasmon is given for light polarised along c, where the crystal conducts best. That polarisation's ε₁ first rises through zero at 2.37 eV, but with an ε₂ of 11 that is too damped to count as a plasmon. The lowest zero that is sharp, or has little loss, is the plasmon at 20.41 eV.", "Up to 8 eV, the mean ε₂ of the transitions between bands has local peaks of 16 at 3.2 eV and 17 at 4.4 eV. For light polarised along c, the ε₂ of the transitions between bands is already over 1 at 0.3 eV, the lowest energy that is looked at, so no onset is given. A clear window, in which it stays under 1 just above the plasmon, is looked for only where the plasmon lies under 5 eV.", "At 633 nm, by axis, ε is −2.2 + 12i across c and −7.1 + 17i along c. Depending on the polarisation, it reflects 49% across c and 61% along c, a contrast of 11 points by the unrounded values.", "Between 0.5 and 5 eV, a small sphere of it in water absorbs with its most prominent peak at 2.13 eV, where its cross-section for each volume is 19 μm² per μm³ and ε is 0.54 + 9.3i for the polarisation that absorbs most. By 5 eV that cross-section has risen further, to 43. The sphere's plasmon needs ε₁ near −3.5 and a small ε₂.", "From 3.48 eV to 4.03 eV, ε₁ is negative for one polarisation and positive for another, and that is the widest of several such stretches. But to count as hyperbolic it has to be larger in size than ε₂ in both, and no such range is 0.05 eV wide. Within that stretch it comes nearest at 3.81 eV, where ε is 3.6 + 14i across c and −3.0 + 11i along c."]}, "run_times": {"this_property": ["r²SCAN single point with independent-particle optics (13 atoms, 648 k-points, 45 empty bands): 2.5 min on 4 vCPUs (AMD EPYC)."]}}